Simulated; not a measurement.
{"formula": "BaAlSbS4", "space_group": "P2_1/m", "property": "Bader charges", "method": {"name": "r²SCAN+rVV10, with Bader's analysis of the density", "program": "our DFT code", "known_error": "In our tests on over 100 crystals, our DFT code's and VASP's mean charges of an element differed by 0.01 e in the median, and by about 0.3 e at most, in perchlorates, where our DFT code's match a calculation with all the electrons."}, "notes": ["Sites are numbered by element in the order of the structure's list, and are given only where an element's atoms differ by 0.05 e or more.", "A Bader charge is not an oxidation state: in a salt it's usually smaller, and in an alloy it also counts how the atoms share the space.", "Our own script averages the atoms' charges, and gives any maximum of the density on a bond between two like atoms of a non-metal or metalloid to those atoms.", "The values leave out spin–orbit coupling.", "The remaining notes are on the crystal's structure and ground state.", "The gap in r²SCAN+rVV10 is typically 20 to 30% too narrow, by our tests."], "structure": {"cell": {"a": 6.981, "b": 6.728, "c": 8.405, "beta": 108.27}, "sites": [["Ba", "2e", 0.2354, 0.25, 0.4612], ["Al", "2e", 0.7588, 0.25, 0.8156], ["Sb", "2e", 0.2771, 0.25, 0.0089], ["S", "2e", 0.8927, 0.25, 0.6135], ["S", "2e", 0.9591, 0.25, 0.0852], ["S", "4f", 0.4613, 0.0057, 0.2238]], "relaxed_in": "r²SCAN+rVV10", "starting_structure": "a calculated one from the Alexandria database"}, "values": {"mean_charges_e": {"Ba": 1.55, "Al": 2.35, "Sb": 1.3, "S": -1.3}, "charges_of_unlike_sites_e": {"S1": -1.49, "S2": -1.22, "S3": -1.24}, "mean_basin_volumes_Å3": {"Ba": 27.5, "Al": 4.9, "Sb": 23.8, "S": 32.8}}, "ground_state": {"method": "r²SCAN+rVV10", "program": "our DFT code", "energy_above_hull_meV_per_atom": 84, "magnetic_order": "none"}, "run_times": {"this_property": ["Our DFT code, r²SCAN+rVV10 single point with Bader charges (14 atoms, 96 k-points): 13 s on 16 vCPUs (AMD EPYC)."]}}